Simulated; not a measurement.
{"formula": "Mn2GaSe4", "space_group": "Fd-3m", "property": "band gap", "method": {"name": "HSE06, without phonons or spin–orbit coupling", "program": "dft", "known_error": "In our tests HSE06 left no gap in two magnets that are measured to have one of about 1 eV or more."}, "notes": ["The calculation keeps the crystal's symmetry, so it could miss a gap that needs orbitals or charges to order, or atoms to pair.", "The remaining notes are on the crystal's structure and ground state.", "Without a U, r²SCAN can turn an insulating sulfide or selenide with moments into a metal, as r²SCAN did GaV₄S₈ in our tests, though most such metals had no gap in HSE06 either.", "r²SCAN can give a metal moments that are too large, or that the real one lacks, and can choose the wrong order."], "values": {"band_gap_eV": 0.0}, "structure": {"origin_choice": 2, "cell": {"a": 10.759}, "sites": [["Mn", "16c", 0, 0, 0], ["Ga", "8b", 0.375, 0.375, 0.375], ["Se", "32e", 0.2439, 0.2439, 0.2439]], "relaxed_in": "r²SCAN", "starting_structure": "a calculated one from the Alexandria database"}, "ground_state": {"method": "r²SCAN", "program": "dft", "energy_above_hull_meV_per_atom": 35, "band_gap_eV": 0.0, "magnetic_order": "ferromagnetic"}, "notes_on_the_results": {"notes": ["It isn't counted as a half-metal in HSE06: the minority spin has a gap of 0.77 eV, but the Fermi level lies at or beyond its upper edge."]}, "run_times": {"this_property": ["HSE06 single point with band energies (14 atoms, 4×4×4 k-mesh, bands at 4 k-points, spin-polarised): 91 s on 16 vCPUs (AMD EPYC).", "HSE06 single point with band energies (14 atoms, 4×4×4 k-mesh, bands at 4 k-points, spin-polarised): 57 s on 32 vCPUs (AMD EPYC).", "PBEsol+U single point, 2 runs (14 atoms, 2×2×2 k-mesh, spin-polarised): 6 to 7 s each on 4 vCPUs (AMD EPYC).", "PBEsol+U search for the lowest filling of the orbitals (14 atoms, 2×2×2 k-mesh, spin-polarised, light settings): 6 s on 4 vCPUs (AMD EPYC).", "Together these used 56 vCPU-minutes."]}}